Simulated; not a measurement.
{"formula": "Na3Sb", "space_group": "P6_3/mmc", "property": "Mössbauer parameters", "of": {"nucleus": "121Sb"}, "method": {"name": "r²SCAN+rVV10", "program": "dft", "known_error": "In our tests its isomer shifts missed 16 measured ones by 0.5 mm/s on average, and its quadrupole couplings missed 83 measured ones of various elements, three of them Sb's, by 10% in the median."}, "notes": ["The parameters are for atoms at rest. Velocities are for the γ ray of 37.13 keV. The coupling is eQVzz, for the ground level's tabulated quadrupole moment Q of −543 mb (Stone, IAEA, INDC(NDS)-0833, 2021).", "The isomer shift is against InSb, from the density at the nucleus by a straight line that is fitted to the measured shifts of 16 sites. In our tests that line put InSb itself at +0.47 mm/s, and not at zero. How well it ranks similar crystals hasn't been tested.", "Spin–orbit coupling is left out, which can move the gradients at and beside Sb. In our tests it moved some heavy elements' by next to nothing, and Bi's in Bi₂Se₃ by over half.", "The remaining notes are on the crystal's structure and ground state.", "Without spin–orbit coupling, a narrow gap in r²SCAN+rVV10 of a compound of Sb, Te, Hg or Tl can be too wide as well as too narrow.", "With spin–orbit coupling a gap in r²SCAN+rVV10 is usually too narrow, so it needn't be nearer the real one than the gap without."], "values": {"sites": {"Sb": {"isomer_shift_mm_per_s": 1.24, "quadrupole_coupling_mm_per_s": -1.27, "Vzz_1e21_V_per_m2": 2.89, "asymmetry": 0, "Vzz_axis": "along c (towards a neighbouring Na)"}}}, "structure": {"cell": {"a": 5.305, "c": 9.436}, "sites": [["Na", "2b", 0, 0, 0.25], ["Na", "4f", "1/3", "2/3", 0.5832], ["Sb", "2c", "1/3", "2/3", 0.25]], "relaxed_in": "r²SCAN+rVV10", "starting_structure": "a measured one from the Crystallography Open Database"}, "ground_state": {"method": "r²SCAN+rVV10", "program": "dft", "energy_above_hull_meV_per_atom": 0, "magnetic_order": "none"}, "notes_on_the_results": {"notes": ["By Löwdin's projections, Sb's valence shell holds 1.73 s and 4.78 p electrons, of which the p orbital along the axis of Vzz holds 1.58 electrons, and the two across it 1.60 each on average. These counts move charge from anions to cations, so they compare only between sites with like neighbours, and to about 0.03 electron. In our tests an imbalance of under 0.2 electron followed the gradient poorly. In a few test crystals an s electron was worth about −19 mm/s of shift, and a p electron +1."]}, "run_times": {"this_property": ["r²SCAN+rVV10 single point with electric field gradients (8 atoms, 196 k-points): 10 s on 4 vCPUs (AMD EPYC).", "r²SCAN+rVV10 single point (8 atoms, 196 k-points): 13 s on 4 vCPUs (AMD EPYC).", "Together these used 92 vCPU-seconds."]}}